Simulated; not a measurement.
{"film": "amorphous In–Ga–Zn oxide (In:Ga:Zn = 2:1:1)", "defect": "an oxygen vacancy", "method": "Plane-wave PAW DFT in VASP 6.6.1, with the potentials In_d, Ga_d_GW, Zn, O and H, at 450 eV, in a periodic amorphous cell of about 72 metal atoms, made self-consistent at the one k-point (¼, ¼, ¼). Each run begins with a rough one in PBEsol, which in a charged cell gives a BRMIX warning, as it starts from neutral atoms. Every run is a single point at a structure that r²SCAN relaxed in our DFT code, in a cell that a learned potential had quenched. A defect's structure is a minimum from a search about one site. It needn't be the lowest there, nor its charge the stable one. The cell has one defect for about 100 O, and a uniform background cancels any charge. Its O are matched to the perfect film's by the least movement, which also names any vacant site, and a distance from the defect is from the nearest of that site and its H. r²SCAN and LAK are meta-GGAs, and HSE06 is a screened hybrid. A shift is a core electron's binding energy, as XPS sees it, less its element's mean in the perfect cell. An initial-state shift has no hole, and is that of the depth of r²SCAN's 1s level, for the metals too. A shift with the hole comes from the cost in total energy of taking an electron from one atom's O 1s, In 3d, Ga 2p or Zn 2p shell and out of the cell, while the valence electrons relax, without spin, and the atoms and the other core electrons are held. That cost less the 1s level's depth is set against its mean over eight O, or two atoms of that metal, drawn at random from the perfect cell, and the difference is added to the initial-state shift. A defect's cell is aligned with the perfect one on the levels of the half of the atoms that lie furthest from the defect. The atoms described are any hydroxyl's O, the nearest metal to any H on metal and, where electrons are trapped, the nearby metal or pair of metals whose spheres gain most s electrons in r²SCAN. Beside an H, those must also match the metals that hold the electrons in our DFT code. If that leaves no O or no metal, the most changed one is added, which is that within 4 Å whose 1s level the defect moves most, up or down. In, Ga and Zn count as bonded to O within 2.65, 2.35 and 2.5 Å, and to H within 2.45, 2.2 and 2.25, and H to O within 1.3.", "film's_making": "The film is modelled by 8 cubic, periodic and stoichiometric cells of 171 atoms, with no surface and no hydrogen of their own. A learned potential cooled each from a melt, at 10 K/ps from 1,900 to 700 K, at no pressure. r²SCAN relaxed the cells to zero pressure, though a cube keeps a shear stress of about 1 GPa, and aged them: it put a vacancy (neutral, and +2) or a proton at each O, or a hydride beside each metal atom, relaxed, undid that and relaxed again, and kept any form that was over 0.04 eV lower with no O–O or metal–metal bond. A wider search can still find lower ones. A sputtered or ALD film isn't made so, and its structure may differ.", "known_errors": "An initial-state shift can have the wrong sign beside a defect: in our first 450 or so defects, r²SCAN's hole added 0.4 to 1.0 eV at a hydroxyl, and took 0.3 to 1.0 eV from a metal with trapped electrons, 0.2 ± 0.1 from a hydride's metal and 0.1 ± 0.2 from an O beside a vacancy. Beside a charged defect that was alone, with no free carriers, the shifts would be roughly 0.2 eV higher for each positive charge and lower for each negative one, which can be 100% of them, and that isn't added. The few drawn atoms leave the zero of the shifts with a hole unsure by about 0.04 eV, or 8% of a shift of 0.5 eV. In five defects' cells, a cutoff of 600 eV or four k-points moved r²SCAN's shifts by at most 0.01 eV, or 2% of their mean size. Between gases, such shifts were within about 5% of those of PySCF with all electrons, though each metal had only two or three gases. No larger cell was tried, and no second code has repeated a film.", "lab_check": "Against hydroxyls' measured O 1s shifts in eight crystalline hydroxides and oxyhydroxides, r²SCAN's were 14% (0.16 eV) off on average, mostly too small, which passes our bar of 25%. LAK's and HSE06's were 12% off. In amorphous InGaZnO₄, ZnGa₂O₄ and ZnAl₂O₄, seven separations of O 1s from a metal's line, less the same in that metal's own oxide, were 92% (0.23 eV) off in r²SCAN, which misses that bar, though the sources themselves scatter by 0.1 to 0.3 eV. The shifts of metal–metal bonds in GaSe and InSe had the right sign and were 33% too small, but are too few for a test. No shift at a vacancy or a hydride was checked.", "series": "XPS shifts: oxygen vacancies in amorphous In–Ga–Zn oxide (In:Ga:Zn = 2:1:1)", "cell": {"name": "cell 7, site 160", "atoms_with_no_defect": "In36 Ga18 Zn18 O99", "side_Å": 13.11, "film's_density_g/cm³": 6.1}, "charge": "+2", "metals_about_the_vacant_site_in_the_perfect_film": "Ga2Zn", "atoms_within_4_Å_of_the_defect_or_described_below,_by_their_numbers_in_this_cell,_xyz_in_Å": "the vacant site: 0.00 0.00 0.00; O 143: 0.58 -1.43 -0.53; Ga 42: 1.78 -0.11 -0.21; Zn 65: -0.78 -1.42 0.95; O 145: -1.22 0.88 -1.85; O 123: 1.49 1.58 -1.27; O 122: -1.94 0.36 1.84; Ga 41: -1.74 -0.87 -1.89; O 141: -2.19 -1.58 -0.25; Ga 37: -1.02 1.93 1.62; O 130: 2.28 0.03 1.55; O 101: 0.75 2.49 1.33; O 127: -0.02 -1.57 2.65; Ga 45: 1.21 3.18 -0.33; O 168: -0.52 -1.68 -3.03; Ga 46: 0.64 -2.84 -1.96; O 147: -2.12 2.77 0.46; O 139: 3.40 -0.31 -1.06; In 6: 0.21 1.94 -3.06; In 7: -2.79 2.20 -1.63; In 35: 2.05 -1.60 2.98", "atoms": [{"line": "O 1s of atom 123", "is": "the most changed O within 4 Å", "neighbours_(and_how_many_O_each_metal_has)": "Ga at 1.88 Å (4 O), Ga at 2.01 Å (4 O), Zn at 2.07 Å (4 O), In at 2.24 Å (5 O)", "from_the_defect_Å": 2.52, "in_the_perfect_film": "Ga at 1.82 Å (4 O), Zn at 1.92 Å (4 O), In at 2.06 Å (5 O)", "moved_from_there_Å": 0.52, "initial-state_shift_in_r²SCAN_eV": 1.04, "of_which_the_change_from_the_perfect_film_eV": 1.07, "shift_with_the_hole_eV": {"r²SCAN": 1.08, "LAK": 1.1, "HSE06": 1.12}}, {"line": "In 3d of atom 6", "is": "the most changed metal within 4 Å", "neighbours": "O at 2.07, 2.09, 2.15, 2.17 and 2.24 Å; nearest metal Ga at 3.14 Å", "from_the_defect_Å": 3.64, "in_the_perfect_film": "O at 2.06, 2.07, 2.09, 2.14 and 2.19 Å; nearest metal Ga at 3.09 Å", "moved_from_there_Å": 0.14, "initial-state_shift_in_r²SCAN_eV": 0.22, "of_which_the_change_from_the_perfect_film_eV": 0.51, "shift_with_the_hole_eV": {"r²SCAN": 0.15, "LAK": 0.18, "HSE06": 0.16}}], "other_atoms_within_4_Å": {"columns": "the atom (and its neighbours), its distance from the defect in Å, its initial-state shift in r²SCAN, and the change in that from the perfect film, in eV", "rows": ["O 143 (Ga2Zn, was InGa2Zn) 1.63 0.14 -0.22", "Ga 42 (4 O) 1.80 0.27 0.16", "Zn 65 (4 O, was 5 O) 1.88 0.50 0.22", "O 145 (In2Ga) 2.39 0.13 0.45", "O 122 (In2GaZn) 2.70 0.67 0.41", "Ga 41 (4 O) 2.71 0.01 -0.02", "O 141 (InGaZn) 2.71 0.12 -0.27", "Ga 37 (4 O) 2.72 0.63 0.34", "O 130 (In2Ga) 2.76 -0.06 0.14", "O 101 (InGa2, was In2Ga2) 2.92 0.84 -0.06", "O 127 (In2Zn) 3.08 -0.18 0.26", "Ga 45 (4 O) 3.42 0.30 0.32", "O 168 (Ga3) 3.51 0.32 -0.12", "Ga 46 (5 O) 3.51 0.11 -0.03", "O 147 (In2Ga) 3.52 -0.01 -0.03", "O 139 (Ga2Zn2) 3.57 0.17 -0.32", "In 7 (6 O) 3.91 -0.14 0.34", "In 35 (5 O) 3.95 0.10 0.33"]}, "initial-state_shifts_in_r²SCAN_of_the_cell's_98_O": {"mean_change_from_the_perfect_film_of_the_11_within_4_Å_eV": 0.12, "greatest_eV": {"here": 1.04, "at_the_same_sites_in_the_perfect_film": 0.89}, "number_over_+0.8_eV": {"here": 4, "at_the_same_sites_in_the_perfect_film": 2}}, "rough_addition_to_the_shifts_beside_the_defect_if_it_were_alone,_with_no_background_or_free_carriers,_as_a_point_charge_in_the_film's_calculated_static_permittivity_eV": 0.37, "mean_seconds_for_one_hole_on_16_vCPUs,_with_the_last_two_starting_from_r²SCAN's_orbitals": {"the start in PBEsol": 300, "r²SCAN": 480, "LAK": 652, "HSE06": 3178}, "run_times": ["r²SCAN ground state, with core levels and field gradients, in VASP, 2 runs (170 to 171 atoms): 644 to 774 s each on 16 vCPUs (AMD EPYC, Intel Xeon).", "single points with a core hole in r²SCAN, then LAK, then HSE06, in VASP, 2 runs (170 atoms): 3,496 to 5,729 s each on 16 vCPUs (AMD EPYC).", "LAK ground state, with core levels and field gradients, in VASP (170 atoms): 903 s on 16 vCPUs (AMD EPYC).", "HSE06 ground state, with core levels and field gradients, in VASP (170 atoms): 3,294 s on 16 vCPUs (Intel Xeon)."]}